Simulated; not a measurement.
{"material": "CuZn(110) on NaCl(001) (rock salt structure)", "family": "metal films on oxides and halides", "design": {"metal": "CuZn(110)", "substrate": "NaCl(001)"}, "interface": "CuZn(110) on NaCl(001) (rock salt structure)", "metal_structure": "caesium chloride", "model": "A clean film on a clean face, at 0 K. It is strained to a common cell with at least six of its atoms to a layer, and never to a smaller one or a multiple of that, even where the two lattices match, so it usually meets the face at many different sites. The work of adhesion is the work to part them, or twice the metal's surface energy if that is less. The contact angle follows from it by the Young–Dupré equation.", "method": "r²SCAN+rVV10 with PAW, in the DFT code. The learned potential PET-MAD searched for the face's reconstruction and the film's placing, and DFT relaxed the lowest that it found, with the ceramic's lower half held and the film's outer layers rigid. There is no dipole correction. Each material's crystal, the ceramic's surface energy and the metal's were calculated once beforehand, and aren't among this design's timed runs. The crystals are from the DFT code, and a surface energy whose method isn't given above is from the DFT code.", "check_against_measurements": {"summary": "The work of adhesion was compared with published wetting, mostly read at second hand (Harding 1970, Ogino 1973, Li 1992, Gladkikh 2015, and others). Nearly all is of liquid drops, whose works were divided by 0.78, the median ratio of the liquids' measured tensions to the calculated surface energies. On 46 pairs, changes were 0.73 J/m² off, against 0.84 for predicting none, but changes of substrate alone were no better than predicting none, and Fe, Co and Ni on silica came out about 1 J/m² too low. So the least change is supported only for a change of metal. A single contact angle, fitted to all pairs, does better, at 0.60. Pairs that reacted in the laboratory were left out, though some are allowed here, such as Ti on MgO. The angle was not scored, and the height and the barrier are unchecked. Three pairs that were found later, on Y₂O₃ and BaTiO₃, were missed by 0.4 to 0.6 J/m², and leave those figures nearly as they are. Only 16 of the listed crystals were compared, so the rest are unchecked, as are films of Sb, Bi and compounds.", "properties": {"work of adhesion": {"bar": "missed, with an error in a change of 0.73 J/m² where at most 0.45 was allowed, and 73% of signs right where 80% were needed", "least_change_taken_as_resolved": "0.8 J/m²"}}, "failed": {"a work of adhesion's change between two substrates": "an error in a change of 0.68 J/m², against a bar of 0.45 and 0.60 for predicting no change"}}, "warnings": ["The film is perfectly ordered, and none of its elements is let gather at a face. Its contact angle is only formal."], "work_of_adhesion_J_per_m2": 0.32, "work_to_part_J_per_m2": 0.32, "work_to_part_before_sides_relax_J_per_m2": 0.34, "work_to_part_by_PET_MAD_J_per_m2": 0.16, "given_back_as_sides_relax_J_per_m2": {"film": 0.02, "ceramic": 0.0}, "contact_angle_degrees": 143, "metal_surface_energy_J_per_m2": 1.61, "ceramic_surface_energy_mean_of_both_faces_J_per_m2": 0.27, "first_layer_above_highest_ceramic_atom_angstrom": 3.16, "first_layer_to_nearest_ceramic_atom": {"Cu–Na": {"least_angstrom": 3.6, "mean_angstrom": 3.66, "film_atoms": 4, "film_atoms_near_the_least": 4, "near_means_within_angstrom": 0.35}, "Cu–Cl": {"least_angstrom": 3.64, "mean_angstrom": 3.69, "film_atoms": 4, "film_atoms_near_the_least": 4, "near_means_within_angstrom": 0.35}, "Zn–Na": {"least_angstrom": 3.26, "mean_angstrom": 3.52, "film_atoms": 4, "film_atoms_near_the_least": 3, "near_means_within_angstrom": 0.35}, "Zn–Cl": {"least_angstrom": 2.87, "mean_angstrom": 3.48, "film_atoms": 4, "film_atoms_near_the_least": 1, "near_means_within_angstrom": 0.35}}, "in_the_top_angstrom_of_a_cell_of_the_bare_face": "1 Cl and 1 Na", "area_angstrom2": 46.5, "film_principal_strains": [0.0159, -0.0422], "angle_as_laid_between_film_shortest_in_plane_bond_and_face_shortest_repeat_degrees": 11.3, "k_mesh": [5, 3, 1], "electron_barrier_with_HSE06_edges_eV": 3.28, "ceramic_HSE06_gap_on_its_mesh_eV": 6.65, "barrier_range_over_the_middle_atoms_eV": 0.12, "barrier_definition": "The bulk's HSE06 conduction edge, lined up on the electrostatic potential at the slab's middle atoms, less the slab's r²SCAN+rVV10 Fermi level. The range is the span of those atoms' line-ups. That span is between single sites of a thin, relaxed slab, and isn't the mean's error. In 173 test designs the innermost atoms alone moved the mean by at most about 0.25 eV.", "crystals": ["CuZn is indexed in Pm-3m, with a = 2.906 Å, as DFT relaxed it. It started from the Crystallography Open Database's entry 9008814, which PET-MAD relaxed first."], "structure_relaxed_by_PET_MAD": {"cell_angstrom": [[3.937, 3.937, 0.0], [-7.873, 3.937, 0.0], [0.0, 0.0, 26.251]], "elements": ["Na", "Na", "Na", "Cl", "Cl", "Cl", "Na", "Na", "Na", "Cl", "Cl", "Cl", "Na", "Na", "Na", "Cl", "Cl", "Cl", "Zn", "Zn", "Zn", "Zn", "Cu", "Cu", "Cu", "Cu", "Zn", "Zn", "Zn", "Zn", "Cu", "Cu", "Cu", "Cu", "Zn", "Zn", "Zn", "Zn", "Cu", "Cu", "Cu", "Cu", "Zn", "Zn", "Zn", "Zn", "Cu", "Cu", "Cu", "Cu"], "positions_angstrom": [[-1.966, 5.905, 5.595], [-5.903, 5.905, 5.595], [-1.966, 1.969, 5.595], [-3.935, 3.937, 5.5], [-7.872, 3.937, 5.5], [0.001, 3.937, 5.5], [-3.937, 3.937, 8.342], [0.0, 0.0, 8.342], [-0.0, 3.937, 8.342], [-1.968, 5.905, 8.342], [1.968, 1.968, 8.342], [-1.968, 1.968, 8.342], [-1.964, 5.9, 11.158], [-5.907, 5.914, 11.107], [-1.973, 1.97, 11.151], [-3.937, 3.941, 11.168], [-7.867, 3.936, 11.209], [-0.004, 3.941, 11.16], [-3.862, 7.704, 14.141], [-6.82, 10.662, 14.393], [-1.883, 9.666, 14.436], [-8.762, 8.668, 14.347], [-3.332, 5.278, 14.489], [-6.288, 8.208, 14.51], [-1.434, 7.174, 14.501], [-4.367, 10.131, 14.518], [-2.382, 6.219, 16.615], [-5.34, 9.178, 16.616], [-0.416, 8.197, 16.563], [-7.296, 7.203, 16.582], [-4.826, 6.731, 16.563], [-7.799, 9.664, 16.572], [-2.891, 8.665, 16.551], [-5.821, 11.637, 16.574], [-3.862, 7.701, 18.696], [-6.814, 10.654, 18.696], [-1.893, 9.669, 18.696], [-8.782, 8.685, 18.696], [-3.37, 5.241, 18.696], [-6.322, 8.193, 18.696], [-1.401, 7.209, 18.696], [-4.354, 10.162, 18.696], [-2.386, 6.225, 20.751], [-5.338, 9.177, 20.751], [-0.417, 8.193, 20.751], [-7.306, 7.209, 20.751], [-4.846, 6.717, 20.751], [-7.798, 9.669, 20.751], [-2.878, 8.685, 20.751], [-5.83, 11.638, 20.751]]}, "structure_relaxed_by_DFT": {"cell_angstrom": [[3.937, 3.937, 0.0], [-7.873, 3.937, 0.0], [0.0, 0.0, 26.251]], "elements": ["Na", "Na", "Na", "Cl", "Cl", "Cl", "Na", "Na", "Na", "Cl", "Cl", "Cl", "Na", "Na", "Na", "Cl", "Cl", "Cl", "Zn", "Zn", "Zn", "Zn", "Cu", "Cu", "Cu", "Cu", "Zn", "Zn", "Zn", "Zn", "Cu", "Cu", "Cu", "Cu", "Zn", "Zn", "Zn", "Zn", "Cu", "Cu", "Cu", "Cu", "Zn", "Zn", "Zn", "Zn", "Cu", "Cu", "Cu", "Cu"], "positions_angstrom": [[-1.966, 5.905, 5.595], [-5.903, 5.905, 5.595], [-1.966, 1.969, 5.595], [-3.935, 3.937, 5.5], [-7.872, 3.937, 5.5], [0.001, 3.937, 5.5], [-3.937, 3.937, 8.342], [0.0, 0.0, 8.342], [0.0, 3.937, 8.342], [-1.968, 5.905, 8.342], [1.968, 1.968, 8.342], [-1.968, 1.968, 8.342], [-1.962, 5.896, 11.134], [-5.907, 5.902, 11.093], [-1.972, 1.968, 11.125], [-3.937, 3.934, 11.118], [-7.871, 3.927, 11.18], [-0.002, 3.933, 11.124], [-3.866, 7.718, 14.049], [-6.828, 10.673, 14.299], [-1.894, 9.682, 14.348], [-8.773, 8.69, 14.256], [-3.345, 5.291, 14.443], [-6.297, 8.224, 14.45], [-1.44, 7.193, 14.446], [-4.377, 10.148, 14.458], [-2.372, 6.22, 16.53], [-5.345, 9.192, 16.526], [-0.421, 8.207, 16.478], [-7.286, 7.201, 16.49], [-4.81, 6.751, 16.426], [-7.798, 9.669, 16.452], [-2.902, 8.658, 16.42], [-5.819, 11.647, 16.444], [-3.858, 7.707, 18.566], [-6.811, 10.659, 18.566], [-1.89, 9.675, 18.566], [-8.779, 8.691, 18.566], [-3.366, 5.246, 18.566], [-6.319, 8.199, 18.566], [-1.398, 7.215, 18.566], [-4.35, 10.167, 18.566], [-2.382, 6.231, 20.621], [-5.334, 9.183, 20.621], [-0.414, 8.199, 20.621], [-7.303, 7.215, 20.621], [-4.842, 6.723, 20.621], [-7.795, 9.675, 20.621], [-2.874, 8.691, 20.621], [-5.827, 11.644, 20.621]]}, "run_times": ["search of a film's placings with PET-MAD (50 atoms): 40 s on 16 vCPUs (AMD EPYC).", "r²SCAN+rVV10 relaxation of a slab, 5 runs (18 to 50 atoms): 24 to 81 s each on 16 vCPUs (AMD EPYC, Intel Xeon).", "r²SCAN+rVV10 relaxation of a joined cell (50 atoms): 123 s on 16 vCPUs (Intel Xeon).", "r²SCAN+rVV10 relaxation of a bare slab, 2 runs (18 atoms): 24 to 73 s each on 16 vCPUs (Intel Xeon).", "r²SCAN+rVV10 relaxation of a bare film in the DFT code, 2 runs (32 atoms): 84 to 128 s each on 16 vCPUs (Intel Xeon).", "r²SCAN+rVV10 single point of a crystal (2 atoms): 8 s on 16 vCPUs (Intel Xeon).", "HSE06 single point of a crystal (2 atoms): 16 s on 16 vCPUs (Intel Xeon).", "r²SCAN+rVV10 single point of a joined cell (50 atoms): 60 s on 16 vCPUs (Intel Xeon)."]}